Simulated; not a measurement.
{"property": "adsorption energy beyond DFT", "adsorbate": "SiCl4", "adsorbate_name": "silicon tetrachloride", "adsorbate_formula": "Cl4Si", "surface": "α-quartz SiO₂(10-10) with 7.6 vicinal silanols per nm²", "series": ["Adsorption of the compounds MCl4 on α-quartz SiO₂(10-10) with 7.6 vicinal silanols per nm², changing the central atom M", "Adsorption of SiCl4 on hydroxylated SiO₂, changing its form and face"], "definition": "The energy of the slab with one adsorbate, less those of the relaxed clean slab and the free adsorbate, so that a negative one means binding. It has no zero-point, thermal or spin–orbit term.", "slab": "The slab was cut from the bulk crystal, with six planes of Si. Its lowest layers are held at the bulk's places, and their cut bonds are capped with OH. Its top was annealed with the learned potential PET-MAD-S 1.6, and r²SCAN+rVV10 then chose among several forms. Its cell has 30 Si, 70 O and 20 H, and one adsorbate on one side, which is 0.76 per nm².", "structures": "A value beyond DFT is from single points on r²SCAN+rVV10's lattice and structures, and not at its own minimum. The structure with the adsorbate is the lowest found in which it stays whole, from poses that learned potentials proposed. No atom of it is within bonding distance of the surface, and it has no ordinary hydrogen bond.", "methods": {"RPA": "Exact exchange and the RPA's correlation on PBEsol's orbitals, with PAW, cutoffs of 570 eV for the orbitals and 200 eV for the response, and the DFT code's own corrections for that cutoff and for the mesh. It takes the whole slab, without spin, in a cell 24 Å high, with the Γ point, and the free adsorbate in a box. rSE adds renormalised single excitations.", "CCSD(T)-corrected": "The slab's value in RPA+rSE, plus CCSD(T)'s less RPA+rSE's on the slab's atoms that lie round the adsorbate, which are cut alike from the clean slab. With H on their 12 cut bonds they make a cluster of 3 separate pieces, H10O7Si4 and 2 × H4OSi. CCSD(T) is MP2, extrapolated from triple- and quadruple-zeta sets with half of the counterpoise correction, plus its difference from MP2 in the smaller set, with frozen cores, frozen natural orbitals and a tolerance of 1 meV. The sets are correlation-consistent, with diffuse functions on Cl and O. The cluster's RPA is extrapolated like its MP2, and its functionals take the larger set.", "the functionals": "Plane-wave PAW DFT, with a dipole correction and Gaussian smearing of 0.01 eV, extrapolated to none. r²SCAN+rVV10 relaxed the slabs at a cutoff of 570 eV with the Γ point. rev-vdW-DF2, RPBE-D3, HSE06-D3 and ωB97M-V are self-consistent single points on those structures, at 510 eV (570 for ωB97M-V). D3 is the dftd3 library's, with zero damping for RPBE and Becke–Johnson damping for HSE06. The free adsorbate is in a box, at Γ. The DFT code's cutoffs are the middle of a smooth edge, and its single points have its search for lower electronic states. The slab's runs have no spin, and that with the adsorbate was tested for a magnetic state."}, "known_errors": {"beyond DFT": "This sort of face and adsorbate is unchecked against measurements. Against 14 measured energies of small molecules on hydroxylated silica, CCSD(T)-corrected erred by 0.43 eV (79%) on average, nearly all by binding too strongly, which missed our marks; r²SCAN+rVV10 erred by 0.51 eV (95%) in the same cases. All but one set a powder against the best site of one patch of glass, which is a hollow or a strained Si. In tests of convergence alone, a finer mesh or a higher response cutoff moved the RPA by 0.01 eV (1%) on average. A larger cluster moved the corrected value by 0.01 eV (1%). It also keeps the difference between RPA+rSE in plane waves and in Gaussians, which was 0.02 eV (2%) on average and 0.09 eV at most.", "the functionals": "Against 14 measured energies of small molecules on hydroxylated silica, r²SCAN+rVV10 failed our check. It missed them by 0.51 eV on average (95% of their mean), mostly binding too strongly, and changes between like cases by 0.30 eV (326%). The other methods' errors in the energies were 83% in rev-vdW-DF2, 78% in RPBE-D3, 101% in HSE06-D3 and 93% in ωB97M-V. All but one of those cases set a powder against the best site of a small patch of glass, which has deep hollows and strained Si. They leave out additions across a Si–O bond, by a rule made after the first results. On quartz, the one crystal, r²SCAN+rVV10's error was 5%. None of those adsorbates had Cl or Si. In 76 adsorptions of molecules on silicon and, less often, its oxide and nitride, mostly weak ones, the mean differences from our values corrected to CCSD(T) were 8% (0.05 eV) for r²SCAN+rVV10, 10% for rev-vdW-DF2, 12% for ωB97M-V, 15% for RPBE-D3 and 17% for HSE06-D3. In 70 random cases, two searches that were at least as thorough as this one differed by over 0.05 eV in five (by up to 1.2 eV, or about 50%), and in a sixth only one of them found a minimum with the molecule whole. So a lower structure is missed in a few per cent or more. In 25 cases, 1.3 to 2 times the area moved the energy by 0.02 eV on average (1%), and 0.19 at most. In 27 cases on nine crystalline faces, a slab half as thick again moved it by 0.01 eV on average (1%) and 0.08 at most, but on rutile TiO₂(110) the thickness moved it by up to 0.3 eV (12%)."}, "adsorption_energy_eV": {"CCSD(T)-corrected": -0.33, "RPA+rSE": -0.35, "RPA": -0.27, "r²SCAN+rVV10": -0.38, "rev-vdW-DF2": -0.31, "RPBE-D3": -0.32, "HSE06-D3": -0.42, "ωB97M-V": -0.4}, "agreement": "All the methods agree on the sign.", "by_how_much_each_binds_more_than_that_CCSD(T)_value_percent": {"RPA+rSE": 6, "RPA": -18, "r²SCAN+rVV10": 15, "rev-vdW-DF2": -6, "RPBE-D3": -3, "HSE06-D3": 27, "ωB97M-V": 21}, "parts_of_RPA+rSE_eV": {"without_correlation": 0.32, "RPA_correlation": -0.59, "single_excitations": -0.08}, "the_cluster": {"adsorption_energy_on_it_alone_eV": {"r²SCAN+rVV10": -0.28, "ωB97M-V": -0.29, "Hartree–Fock": 0.19, "MP2": -0.28, "RPA": -0.2, "RPA+rSE": -0.27, "CCSD(T)": -0.26}, "the_slab's_CCSD(T)_value_with_r²SCAN+rVV10_in_place_of_RPA+rSE_eV": -0.35, "whole_counterpoise_correction_of_extrapolated_MP2_eV": 0.012, "largest_T1_diagnostic": 0.012, "structure": {"about": "In Å, with z along the outward normal. The cluster's last 12 H are its caps.", "adsorbate": ["Si 0.00 0.00 0.00", "Cl -1.48 -0.80 -1.13", "Cl 1.79 -0.36 -0.88", "Cl -0.29 1.99 0.22", "Cl -0.03 -0.88 1.82"], "cluster": ["O -1.75 0.06 -4.73", "O 2.52 -2.29 -4.73", "Si -3.34 0.31 -4.61", "Si 0.94 -2.04 -4.60", "Si 3.53 2.66 -4.61", "Si -2.90 -3.98 -4.46", "Si -0.29 0.73 -4.46", "Si 3.98 -1.63 -4.46", "O 0.75 -0.48 -4.24", "O -3.91 -0.64 -3.41", "O 0.39 -2.99 -3.39", "O 3.00 1.71 -3.39", "H -4.85 -0.57 -3.16", "H -0.53 -2.89 -3.09", "H 2.07 1.76 -3.12", "O -2.83 -3.10 -3.12", "O -0.14 1.63 -3.12", "O 4.13 -0.73 -3.12", "H -3.26 -2.22 -3.13", "H -0.58 2.50 -3.11", "H 3.70 0.15 -3.12", "H -4.03 -0.01 -5.88", "H -3.50 1.75 -4.26", "H 0.24 -2.37 -5.87", "H 2.81 2.34 -5.87", "H 4.99 2.43 -4.74", "H 3.36 4.10 -4.26", "H -2.45 -3.16 -5.61", "H -4.22 -4.60 -4.75", "H -1.94 -5.10 -4.24", "H 0.13 1.54 -5.63", "H 4.41 -0.81 -5.62", "H 4.94 -2.75 -4.26"]}}, "run_times": ["r²SCAN+rVV10 and ωB97M-V on capped clusters or the free adsorbate, in a quadruple-zeta basis, in the DFT code (38 atoms): 12 s on one H100.", "r²SCAN+rVV10 and ωB97M-V on capped clusters or the free adsorbate, in a quadruple-zeta basis, in the DFT code (5 atoms): 4 s on 16 vCPUs (AMD EPYC).", "MP2 on capped clusters or the adsorbate, in triple- and quadruple-zeta bases, in the DFT code (38 atoms): 95 s on one H100.", "MP2 on capped clusters or the adsorbate, in triple- and quadruple-zeta bases, in the DFT code (5 atoms): 5 s on 16 vCPUs (AMD EPYC).", "the RPA on PBEsol's orbitals, for capped clusters or the adsorbate, in triple- and quadruple-zeta bases, in the DFT code (38 atoms): 95 s on one H100.", "the RPA on PBEsol's orbitals, for capped clusters or the adsorbate, in triple- and quadruple-zeta bases, in the DFT code (5 atoms): 8 s on 16 vCPUs (AMD EPYC).", "CCSD(T) on capped clusters or the free adsorbate, in a triple-zeta basis, in the DFT code (38 atoms): 32 s on one H100.", "CCSD(T) on capped clusters or the free adsorbate, in a triple-zeta basis, in the DFT code (5 atoms): 9 s on 16 vCPUs (AMD EPYC).", "the RPA on PBEsol's orbitals, in the DFT code (125 atoms): 62 s on one H100.", "the RPA on PBEsol's orbitals, in the DFT code (120 atoms): 54 s on one H200.", "the RPA on PBEsol's orbitals, for the free adsorbate, in the DFT code (5 atoms): 21 s on one H100."]}